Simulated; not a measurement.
{"formula": "SrGa2Cl8", "space_group": "P2/c", "property": "refractive index and optical absorption", "method": {"name": "r²SCAN+rVV10 by independent particles, moved to HSE06's gap, without excitons, local fields, phonons or spin–orbit coupling", "program": "dft", "known_error": "In our tests on 54 crystals with direct gaps over 1.2 eV, it missed the refractive index measured below the gap by 3% on average, while Abbe numbers were about a quarter too high, and absorption near the edge was often only half the measured."}, "notes": ["Local fields would lower the index and the absorption most for light polarised perpendicular to its layers. In our tests on four layered semiconductors, that index less the one within the layers was 0.2 to 0.6 too high, so a large birefringence may be half the real one, and a small one many times too small or of the wrong sign.", "The onsets rest on HSE06's gap, which is too narrow in such halides, and leave out excitons, which lower a real edge and so take back part of that error. In our tests on five, that gap lay from 1.5 eV under the measured edge of absorption to 0.3 above it.", "The remaining notes are on the crystal's structure and ground state.", "The gap of a halide in r²SCAN+rVV10 is typically 25 to 35% too narrow, by our tests."], "values": {"refractive_index_at_long_wavelengths": 1.71, "electronic_permittivity": 2.92, "refractive_index_at_589_nm": 1.73, "refractive_index_at_589_nm_by_polarisation": {"at 5° from a": 1.72, "nearly perpendicular to the ab plane": 1.73, "along b": 1.74}, "birefringence_at_long_wavelengths": 0.025, "birefringence_at_589_nm": 0.027, "abbe_number": 44, "onset_of_direct_absorption_at_1_per_μm_eV": 5.8, "onset_above_band_gap_eV": 0.1, "onset_of_direct_absorption_at_10_per_μm_eV": 6.48, "direct_absorption_at_589_nm_per_μm": 0, "efficiency_of_an_ideal_solar_cell_0.5_μm_thick_by_direct_absorption_percent": 0.0}, "structure": {"cell": {"a": 6.696, "b": 6.976, "c": 12.892, "beta": 92.33}, "sites": [["Sr", "2e", 0, 0.1748, 0.25], ["Ga", "4g", 0.18, 0.2536, 0.9131], ["Cl", "4g", 0.1289, 0.1637, 0.6197], ["Cl", "4g", 0.231, 0.3357, 0.0755], ["Cl", "4g", 0.2694, 0.4964, 0.3242], ["Cl", "4g", 0.3534, 0.002, 0.8695]], "relaxed_in": "r²SCAN+rVV10", "starting_structure": "a guess, made by putting other elements into another crystal's structure, and relaxing or resizing it with learned potentials"}, "ground_state": {"method": "r²SCAN+rVV10", "program": "dft", "energy_above_hull_meV_per_atom": 0, "magnetic_order": "none"}, "notes_on_the_results": {"notes": ["Every transition is moved up by 0.92 eV, which makes the least direct gap 5.70 eV, as in HSE06. That is also its band gap.", "The transition across r²SCAN+rVV10's least direct gap, at Γ, is weak: its Kane energy 2|p|²/m is 0.61 eV, as a mean over polarisations. The first transition at that point whose mean Kane energy is 1 eV or more lies 0.10 eV higher.", "Some polarisation reaches 1 per μm at 5.74 eV, and at 5.96 eV all of them do, a spread of 0.22 eV. The first polarisation lies at 24° from c and the last along a, 68° apart.", "Up to 13 eV, the mean ε₂, smoothed by 0.1 eV, has peaks of 1.6 at 7.3 eV and 5.7 at 9.3 eV."]}, "run_times": {"this_property": ["HSE06 single point with band energies (22 atoms, 8 k-points, bands at 4 k-points): 35 s on 16 vCPUs (Intel Xeon).", "r²SCAN+rVV10 single point with independent-particle optics (22 atoms, 36 k-points, 18-point k-mesh for the optics, 210 bands, k·p interpolation between the k-points): 53 s on 16 vCPUs (Intel Xeon).", "r²SCAN+rVV10 single point with independent-particle optics (22 atoms, 36 k-points, 1 k-point for the optics, 70 empty bands): 24 s on 16 vCPUs (Intel Xeon).", "Together these used 30 vCPU-minutes."]}}